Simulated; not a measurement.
{"formula": "Zr2CoCu", "space_group": "Fm-3m", "property": "relaxed structure and formation energy", "method": {"name": "r²SCAN", "program": "dft", "known_error": "On magnetic metals in our tests, it missed measured formation enthalpies by 0.08 eV per atom and volumes by 2% on average. Its competing phases and elements may have used any of our builds. Put on one zero, their energies agreed within 0.13 meV per atom in nine of ten, but about one magnetic run in fifty ended in another state."}, "notes": ["A learned potential took the relaxation's first steps, and DFT finished it. No distortion of lower symmetry was looked for, except any that an order of spins or orbitals brings, so the crystal may be unstable against one.", "The hull is built from a list of measured and predicted phases of these elements, in the same method. Most of those were relaxed by a learned potential and then loosely by DFT, which in a few left the potential's cell as it was.", "In our tests the cohesive energies of 22 transition metals missed by 0.4 eV per atom on average, and a compound carries its elements' errors in proportion.", "The states at the Fermi level are averaged over about 0.1 eV.", "The formation energy is relative to ω-Zr (lower in r²SCAN than its usual form), ferromagnetic fcc Co (lower in r²SCAN than its usual form) and fcc Cu.", "r²SCAN puts the magnetic metals Cr, Fe and Co too low in energy beside many of their compounds, so one that has been made can seem unstable, most of all where that element is among its competing phases. In our tests, the formation energies of CoSb, Co₂P, Zr₂Co, HfCo₂, FeGe, FeSi and Cr₃Si lay about 0.1 to 0.2 eV per atom above measured ones, but those of Pt's alloys with Cr or Fe (CrPt₃, FePt, FePt₃ and Fe₃Pt) lay about as far below.", "r²SCAN can give a metal moments that are too large, or that the real one lacks, and can choose the wrong order."], "caution": "Some of these results are doubtful; see the notes after them.", "values": {"formation_energy_eV_per_atom": -0.198, "energy_above_hull_meV_per_atom": 43, "cohesive_energy_eV_per_atom": 5.2, "band_gap_eV": 0.0, "states_at_fermi_level_per_eV_per_atom": 0.64, "unenhanced_sommerfeld_coefficient_mJ_per_K2_per_mol_of_atoms": 1.51, "density_g_per_cm3": 7.46, "volume_Å3_per_atom": 16.97, "magnetic_order": "ferrimagnetic", "kind_of_order_is_decided_in_this_method": true, "net_moment_μB_per_formula_unit": 0.36, "dimensions_of_bonding": 3, "is_polar": false, "nearest_neighbours_Å": {"Zr–Co": 2.8, "Zr–Cu": 2.8}, "neighbours": {"Zr": "4 Co at 2.80 Å, 4 Cu at 2.80 Å and 6 Zr at 3.24 Å", "Co": "8 Zr at 2.80 Å and 6 Cu at 3.24 Å", "Cu": "8 Zr at 2.80 Å and 6 Co at 3.24 Å"}, "lowest_mixture_of_other_formulas": [{"formula": "ZrCo", "space_group": "Pm-3m", "share_of_atoms": 0.5, "formation_energy_eV_per_atom": -0.318, "structure_is_from": "the Materials Project"}, {"formula": "Zr7Cu10", "space_group": "Cmce", "share_of_atoms": 0.327, "formation_energy_eV_per_atom": -0.183, "structure_is_from": "the Materials Project"}, {"formula": "Zr2Cu", "space_group": "I4/mmm", "share_of_atoms": 0.173, "formation_energy_eV_per_atom": -0.128, "structure_is_from": "the Materials Project"}], "energy_above_that_mixture_meV_per_atom": 43}, "structure": {"cell": {"a": 6.476}, "sites": [["Zr", "8c", 0.25, 0.25, 0.25], ["Co", "4a", 0, 0, 0], ["Cu", "4b", 0.5, 0.5, 0.5]], "relaxed_in": "r²SCAN", "before_relaxation": {"source": "a calculated one from the Alexandria database", "space_group": "Fm-3m", "cell": {"a": 6.458}, "sites": [["Zr", "8c", 0.25, 0.25, 0.25], ["Co", "4a", 0, 0, 0], ["Cu", "4b", 0.5, 0.5, 0.5]]}}, "notes_on_the_results": {"notes": ["Another structure of this formula, one from OQMD in space group P2_1/m, lies 4 meV per atom below the crystal, which counts as a tie, and has nearly the same volume."]}, "run_times": {"relaxation_and_ground_state": ["The learned potential PET-OMat, first guess at the structure, which DFT may not use (4 atoms): 7 s on 4 vCPUs (AMD EPYC).", "r²SCAN single point, 9 runs: from 7 s (4 atoms, 9×9×9 k-mesh, light settings) to 61 s (8 atoms, 640 k-points, spin-polarised) on 4 vCPUs (Intel Xeon), summing to 3.0 min.", "r²SCAN single point, 2 runs (16 atoms, spin-polarised, light settings): 17 s (216 k-points) and 20 s (256 k-points) on 16 vCPUs (Intel Xeon).", "r²SCAN relaxation (4 atoms, 8×8×8 k-mesh, spin-polarised, 5 steps): 15 s on 4 vCPUs (Intel Xeon).", "r²SCAN relaxation, 3 runs (spin-polarised): from 13 s (8 atoms, 256 k-points, 5 steps) to 22 s (8 atoms, 640 k-points, 4 steps) on 16 vCPUs (Intel Xeon), summing to 50 s.", "r²SCAN single point with band energies (4 atoms, 15×15×15 k-mesh, bands at 108 k-points, spin-polarised): 18 s on 4 vCPUs (Intel Xeon).", "Together these used 38 vCPU-minutes."]}}